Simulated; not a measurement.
{"formula": "C7H9ClN4O2", "space_group": "P-1", "property": "orbital make-up of the electronic states", "method": {"name": "r²SCAN+rVV10, with Löwdin's projections of the states", "program": "our DFT code", "known_error": "In our tests on 61 crystals, our DFT code and VASP agreed within 0.05 eV on a centre and 1 point on a share nine times in ten, but another choice of orbitals often changes a share by 10 to 60% of itself, and typically moves a centre by 0.1 eV, or by 0.3 for an early metal's d and 0.7 for a metal's p."}, "notes": ["Our DFT code projects the states on free atoms' orbitals, made orthogonal by Löwdin's method, and our own script averages over energy, so counts and shares are approximate.", "A shell's centre is the mean energy of the middle 80% of its filled states, over all its element's atoms, and its marks are the means around their 10% and 90% points. Its count includes its share of the bonds, so a formally empty shell has one too.", "What a shell has below the lowest energy that is counted, as in the 2s bands of N, O and F, is left out, so its count can be short.", "Energies are from the valence-band top, and states are counted down to −12 eV. A shell may have gaps between its marks, so its centre is a mean and needn't be a level. Weight in a distant band can pull a mark far out, and the centre too.", "The shares of the highest filled and the lowest empty state are means over any states that are degenerate with them. Those within 0.3 eV can differ, since a flatter band nearby can outweigh that state.", "The rest of the states lies in shells that aren't named, such as most elements' outer s, or in no orbital, as between the atoms.", "The remaining notes are on the crystal's structure and ground state.", "In a crystal of molecules, the gap in r²SCAN+rVV10 was typically 35 to 45% narrower than by G₀W₀ in our tests."], "structure": {"cell": {"a": 5.806, "b": 7.671, "c": 10.325, "alpha": 97.06, "beta": 107.61, "gamma": 97.24}, "sites": [["C", "2i", 0.0331, 0.2315, 0.1894], ["C", "2i", 0.2103, 0.6459, 0.4571], ["C", "2i", 0.3168, 0.7356, 0.373], ["C", "2i", 0.4033, 0.3734, 0.143], ["C", "2i", 0.4272, 0.2934, 0.3685], ["C", "2i", 0.4329, 0.1903, 0.5675], ["C", "2i", 0.4245, 0.2169, 0.044], ["H", "2i", 0.0445, 0.7302, 0.9105], ["H", "2i", 0.06, 0.7191, 0.7401], ["H", "2i", 0.0088, 0.0864, 0.1771], ["H", "2i", 0.0172, 0.586, 0.4154], ["H", "2i", 0.2434, 0.1398, 0.9858], ["H", "2i", 0.2831, 0.4563, 0.086], ["H", "2i", 0.4184, 0.5452, 0.8006], ["H", "2i", 0.4644, 0.8712, 0.8999], ["H", "2i", 0.4923, 0.7359, 0.0296], ["O", "2i", 0.0209, 0.375, 0.8141], ["O", "2i", 0.2288, 0.8528, 0.1727], ["N", "2i", 0.1672, 0.7387, 0.2358], ["N", "2i", 0.2928, 0.309, 0.242], ["N", "2i", 0.3083, 0.2051, 0.4424], ["N", "2i", 0.3309, 0.6315, 0.5839], ["Cl", "2i", 0.2667, 0.0804, 0.6553]], "relaxed_in": "r²SCAN+rVV10", "starting_structure": "a measured one from the Crystallography Open Database"}, "values": {"filled_shells": {"C 2p": {"electrons_per_atom": 2.7, "centre_eV": -5.31, "lower_mark_eV": -9.7, "upper_mark_eV": -2.3}, "H 1s": {"electrons_per_atom": 0.7, "centre_eV": -5.05, "lower_mark_eV": -9.9, "upper_mark_eV": -2.6}, "O 2p": {"electrons_per_atom": 4.4, "centre_eV": -3.62, "lower_mark_eV": -8.5, "upper_mark_eV": -1.3}, "N 2p": {"electrons_per_atom": 3.0, "centre_eV": -4.85, "lower_mark_eV": -9.5, "upper_mark_eV": -0.6}, "Cl 3p": {"electrons_per_atom": 5.0, "centre_eV": -3.39, "lower_mark_eV": -6.8, "upper_mark_eV": -1.6}}, "shares_within_0.3_eV_of_the_valence_band_top_percent": {"N 2p": 58, "C 2p": 23, "O 2p": 9, "H 1s": 7, "the rest": 2}, "shares_within_0.3_eV_of_the_conduction_band_bottom_percent": {"O 2p": 40, "N 2p": 33, "C 2p": 21, "H 1s": 1, "Cl 3p": 1, "the rest": 3}, "shares_of_the_highest_filled_state_percent": {"N 2p": 58, "C 2p": 22, "O 2p": 10, "H 1s": 7, "the rest": 2}, "shares_of_the_lowest_empty_state_percent": {"O 2p": 39, "N 2p": 33, "C 2p": 22, "H 1s": 2, "Cl 3p": 1, "the rest": 3}}, "ground_state": {"method": "r²SCAN+rVV10", "program": "our DFT code", "energy_above_hull_meV_per_atom": 391, "magnetic_order": "none"}, "notes_on_the_results": {"notes": ["The remaining notes are on the crystal's structure and ground state.", "Its volume ends 6% smaller than in the measured structure from which it began. The calculation leaves out thermal and zero-point expansion."]}, "run_times": {"this_property": ["Our DFT code, r²SCAN+rVV10 single point with density of states (46 atoms, 60 k-points, 480-point k-mesh for the density of states): 89 s on 16 vCPUs (AMD EPYC)."]}}